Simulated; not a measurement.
{"formula": "SrY2O4", "space_group": "Pnma", "property": "point defect", "of": {"defect": "Sr vacancy"}, "method": {"name": "r²SCAN supercell at one k-point, searched from several starting structures in PBEsol, corrected for its size, and set against HSE06's band edges, with the energies of the states that are stable or nearly so from a larger supercell of 168 atoms", "program": "VASP 6.6.1, with our DFT code for the band edges and the permittivity, and pydefect 0.10.1 for the correction", "known_error": "This sort of defect wasn't checked systematically, but donors' levels deeper than 0.1 eV were 0.4 eV from measured ones on average, and anion vacancies' 0.6 eV, and localised holes were up to 0.8 eV too deep; formation energies were 0.5 eV off for Schottky and Frenkel pairs, nearly all in halides, and a like calculation of neutral oxygen vacancies was 0.8 eV off; those tests had no larger supercell."}, "notes": ["Charges from +2 to −2 were calculated, in a supercell of 84 atoms whose images lie 10.1 Å apart. There, at one mean-value k-point, away from Γ, VASP relaxed 43 defect structures with PBEsol, and then, with r²SCAN, the best at each charge that the defect held. A relaxation stops, often at its first step in the second functional, once it is predicted to gain under 4 meV more in the first or 8 meV in the second, and that gain is counted. One that runs out of steps may have up to 50 meV left. The size correction (after Kumagai and Oba) uses a static permittivity of 17 to 22 by axis.", "The remaining notes are on the crystal's structure and ground state.", "The gap in r²SCAN is typically 20 to 30% too narrow, by our tests."], "caution": "Some of these results are doubtful; see the notes after them.", "structure": {"cell": {"a": 10.072, "b": 3.409, "c": 11.92}, "sites": [["Sr", "4c", 0.2472, 0.25, 0.1496], ["Y", "4c", 0.0769, 0.25, 0.3879], ["Y", "4c", 0.0771, 0.25, 0.8895], ["O", "4c", 0.075, 0.25, 0.5773], ["O", "4c", 0.2886, 0.25, 0.8249], ["O", "4c", 0.3742, 0.25, 0.5199], ["O", "4c", 0.4853, 0.25, 0.2839]], "relaxed_in": "r²SCAN", "starting_structure": "a measured one from the Crystallography Open Database"}, "values": {"host_band_gap_eV": 5.31, "stable_charges": [2, 0, -1, -2], "further_charges_may_be_stable": true, "transition_levels": [{"charges": "+2/0", "above_valence_band_eV": 0.43, "below_conduction_band_eV": 4.88}, {"charges": "0/-1", "above_valence_band_eV": null, "below_conduction_band_eV": null}, {"charges": "-1/-2", "above_valence_band_eV": 0.93, "below_conduction_band_eV": 4.38, "kind": "hole localised at the defect"}], "formation_energy_with_fermi_level_at_valence_band_top_eV": {"+2": 2.94, "0": 3.79, "-1": 4.29, "-2": 5.22}, "formation_energy_with_fermi_level_in_mid_gap_eV": -0.08, "growth_for_these_energies": {"favours_the_defect": "most", "chemical_potentials_from_elements_at_0_K_eV": {"Sr": -4.93}, "in_equilibrium_with": ["O₂ gas at 1000 K and 1 bar", "solid Y₂O₃ from the Materials Project"]}, "opposite_growth": {"chemical_potentials_from_elements_at_0_K_eV": {"Sr": 0.0}, "in_equilibrium_with": ["elemental Sr"], "adds_to_formation_energy_eV": 4.93}, "unpaired_electrons": {"+2": 0, "0": 0, "-1": 1, "-2": 0}, "capture_of_a_carrier": {"charge_before": -1, "captures": "electron", "zero_phonon_line_eV": 4.38, "relaxation_energy_eV": 1.25, "mean_phonon_energy_meV": 48, "huang_rhys_factor": 26.3, "classical_barrier_to_nonradiative_capture_eV": 1.94, "emission_peak_if_radiative_eV": 3.12, "emission_width_at_300_K_eV": 0.68}}, "ground_state": {"method": "r²SCAN", "program": "our DFT code", "energy_above_hull_meV_per_atom": 0, "magnetic_order": "none"}, "notes_on_the_results": {"notes": ["Aligned by the mean electrostatic potential, HSE06's valence-band top lies 0.75 eV below r²SCAN's, and its conduction-band bottom 0.27 eV above r²SCAN's, whose gap is 4.29 eV with the supercell's settings. Unless it is said below, a deep level stays put while those edges move, so its depth changes by that edge's shift.", "With r²SCAN, VASP also relaxed the states that are stable or nearly so in a larger supercell, of 168 atoms whose images lie 14.4 Å apart, and corrected them likewise. That changed their energies by −0.17 eV at +2, −0.02 eV at 0, −0.07 eV at −1 with the hole trapped and −0.11 eV at −2. The results include those changes, while the structures, the relaxation that follows a capture and any other state's energy are the first cell's. Counting from the valence-band top, the first cell alone gave (+2/0) unsettled at 0.36 eV; (0/−1) unsettled at 0.55 eV; (−1/−2) at 0.97 eV. A still larger cell might move the formation energy by up to as much again, either way.", "The level (+2/0) is where those two charges cross, but the charge +1 may be stable between them, since its electron might trap itself in so polar a crystal, and no distortion that would trap it was calculated. The charge of 0 may not be stable at all, since the state at a charge of +1 may lie lower. The level (0/−1) isn't settled, since if the localised hole comes out too deep, it comes out too near the valence band. The crossing (0/−2) doesn't depend on that, and lies 0.72 eV above the valence-band top. At the level (−1/−2) the hole is localised on a pair of O that were 2.86 Å apart. Its energy is taken from the orbital that it empties, in the distorted cell with that orbital filled, since r²SCAN would spread it out, and moves with the valence-band top from r²SCAN to HSE06.", "At a charge of −2, its 8 nearest O (at first 2.61 to 2.88 Å away) move about 0.15 Å outwards. At a charge of 0, its 8 nearest O (at first 2.61 to 2.88 Å away) move by up to 0.3 Å outwards and 0.4 Å inwards, and two O have formed a bond of 1.54 Å. At a charge of +2, one O atom nearby moves 1.1 Å, and then has 1 O at 1.52 Å, while 2 other O atoms move 0.6 to 1.1 Å, and 4 atoms have between them formed 2 O–O bonds of 1.53 Å. At a charge of −1 the defect has the localised hole. It is shared by two O, which close from 2.86 to 2.52 Å and hold 52% and 30% of its orbital.", "At a charge of −1 the defect can capture an electron from the conduction-band bottom, which frees 4.38 eV. The atoms then move, by 3.2 amu^½ Å in mass-weighted distance, and give 1.25 eV to phonons, so the emission peaks at 3.12 eV. Of that relaxation, 0.33 eV is the correction for the cell's size, mostly for the ions' polarisation beyond it. The motion and its forces are only those within the cell. By the forces that set off that motion, the phonons' mean energy is 48 meV, and so the Huang–Rhys factor is 26. That makes the band 0.58 eV wide at half its height in the cold, and 0.68 eV at 300 K. The two states' parabolas cross 1.9 eV up, which is the classical barrier to capture without light. Any error in HSE06's gap passes into these energies. Stiff modes rule the phonons' mean energy, so the Huang–Rhys factor is a lower bound. In our tests in GaN, this method's emission peaks were 0.15 to 0.9 eV too low.", "At a charge of +2, +1 and 0 at least one starting structure didn't settle, or rearranged the whole cell, and is left out. At a charge of 0 or above, the vacancy's holes can bond the anions around it in many ways. So further starting structures brought those anions together, or moved one towards the empty site. The most promising new structures, if any, were also relaxed in r²SCAN, and count where it finds them clearly lower. A still lower one isn't ruled out.", "These further numbers aren't settled. A state at a charge of +1 isn't counted, since this method can't put a further, loosely held hole on the same footing as the trapped first one. If it is counted, then by r²SCAN's own states, at +2, +1, 0 and −2, without the trapped one, the metastable (+2/+1) lies 1.51 eV above the valence-band top. A carrier in a wide orbital is counted from its band edge there, and moves with it from r²SCAN to HSE06. The energy of so spread a hole depends on the cell. At its one k-point, the perfect crystal's highest filled level lies 0.09 eV below the valence-band top.", "By this method a hole also traps itself in the perfect crystal, by 0.48 eV, so no more than the rest of its depth binds it to the defect.", "These numbers aren't settled, and are only for information. Counted from the valence-band top, the runs put the level (0/−1) at 0.50 eV.", "O₂ is taken as no richer than at 1000 K and 1 bar, and all else is at 0 K. With the Fermi level less than 2.70 eV below the conduction-band bottom its energy is below zero, so it would form until it had pushed the Fermi level back.", "The level (+2/0) lies inside r²SCAN's own valence band, and would leave the gap if it moved with that edge to HSE06's. By this method, the last hole at a charge of +2 is bound hardly more deeply, if at all, than one that traps itself in the perfect crystal, which gains 0.48 eV with its self-interaction avoided. So it may belong or pass to the host, and that charge may not be stable. The charge −1 is stable by only 0.21 eV, which is within this method's error, so it may not be stable at all. Only the nearest neighbours are listed, so longer bonds may be left out. HSE06 often makes so wide a gap too narrow, by a few tenths of an eV or, in the widest, by over 2 eV, so levels may lie further from one edge or both than is given, and one just inside the true gap may be missed. The edges' error also passes into the formation energies of charged states, and of those with a shallow or localised carrier."]}, "run_times": {"this_property": ["Our DFT code, r²SCAN single point (28 atoms, 24 k-points): 5 s on 16 vCPUs (AMD EPYC).", "Our DFT code, HSE06 single point with band energies (28 atoms, 12 k-points, bands at 5 k-points): 2.6 min on 16 vCPUs (AMD EPYC).", "Our DFT code, r²SCAN single point with band energies (28 atoms, 48 k-points, bands at 4 k-points): 25 s on 4 vCPUs (Intel Xeon 6975P-C).", "Our DFT code, r²SCAN DFPT Γ-point phonons, permittivity and Born charges with their ground state (28 atoms, 24 k-points, further k-points of its own for the field's response): 80 s on 16 vCPUs (AMD EPYC).", "pydefect, finite-size charge corrections, 39 runs: 2 to 5 s each on 4 vCPUs, summing to 1.9 min.", "Its runs, timed or not, include those on the perfect crystal, and any on an element, but not those behind its hull of competing phases."]}}